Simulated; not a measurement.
{"subject": "A step of wet etching: the Nb–O bond of NbO(OH)₂–ONbO(OH)₂, attacked in water by HCl, with 3 further water molecules", "context": "The cluster is a free molecule that stands for one site of Nb₂O₅, with no lattice to hold it. A metal starts with at most four neighbours here, fewer than it has in many solids, and so may react far more easily than its film. Its levels include its uptake of water, which is taken to be fast, so they aren't like for like with a nonmetal's. It can take up only the case's own few waters, which it shares with any second metal, so it may still have too few. The etchant is met in hydrochloric acid and the SC-2 clean. Clusters and etchants are crossed systematically, so this needn't be a workable etch, and one step's rate isn't a film's etch rate.", "cluster_smiles": "[O]=[Nb]([OH])([OH])[O:2][Nb:1](=[O])([OH])[OH]", "etchant_smiles": "[ClH:3]", "numbered_atoms": "1 is the centre, 2 leaves it, and 3 or an atom like it attacks. Protons on N, O, S and halogens are free to move, so the names are of the starting forms.", "total_charge": 0, "method": {"search": "A learned potential (OrbMol-v2), with a correction for the solvent that we fitted to DFT, searched at random for the complexes, intermediates and saddles, with protons passing directly or by way of the other molecules. It kept only paths on which the named etchant breaks the named bond, though a water may bind the centre too, and which leave the cluster's other bonds whole. So an attack by another of the molecules, on another bond or on a capping group may be faster. It also left out structures with a further bridge to a metal, which can be much lower. Most of that search ran on a quicker network that we taught to copy the potential, which then refined the lowest. A second search tried more of the waters on each metal, and other ways of sharing them and their protons, at the minima and saddles of the likelier paths, and a third did so again at those that then seemed to decide the barrier. DFT converged those that seemed clearly lower, and ωB97M-V chose among them. B3LYP-D4 binds each of a metal's ligands about 10 kJ/mol more weakly than ωB97M-V. That, and its liking for H₃O⁺, were then allowed for in choosing those forms, the paths and the side wells. All structures are closed shells, so no path by way of radicals, or of the solid's own electrons and holes, was searched.", "structures_and_vibrations": "B3LYP-D4 in PySCF, in a C-PCM continuum of water with SMD's radii (but at least 2 Å for metals), then converged the lowest candidates, followed each saddle downhill to both its ends by relaxations in short steps, and gave the vibrations, by differences of its forces. Its basis is def2-SVP on H to F, and def2-TZVP on heavier atoms without the main groups' f functions, with diffuse functions on N, chalcogens and halogens. Every structure, vibration and energy here is from DFT or beyond. ", "energies": "Final energies are single points by PySCF, in the def2-TZVPD basis with density fitting, in SMD's continuum of water at 25 °C, with SMD18's radii for Br and I and at least 2 Å for each metal. Elements past Kr have def2's scalar-relativistic core potentials, and there is no other relativity, no spin–orbit coupling and no counterpoise correction. The second continuum is C-PCM, with 1.2 times the van der Waals radii (1.32 Å for H, and at least 2.4 Å for metals) and no surface tensions. The values in a vacuum are on the same structures. There most ions with two or more negative charges don't bind their last electrons, which only the basis holds in. CCSD(T) is a composite estimate of its basis limit in a vacuum, with ωB97M-V's solvation energy added: Hartree–Fock in quadruple zeta, MP2's correlation extrapolated from triple and quadruple zeta (both by PySCF), and Psi4's DLPNO-CCSD(T) less its local MP2 in triple zeta, with its normal cut-offs, but for a tight one on pairs and looser ones on triples. The bases are jun-cc-pV(n+d)Z for H, B to F and Al to Cl, cc-pwCVnZ for the d block, and aug-cc-pwCVnZ less its highest diffuse shell for the heavier p block, with core potentials from Cu on. The d block's outer cores and the heavier p block's d shells are correlated, and other cores are frozen. On 14 small reactions of ours, the local approximation was 0.014 eV (0.6% of their mean size) from canonical CCSD(T) on average, and at most 0.04 eV (3%), and bound every complex a little too weakly.", "charges_and_bond_orders": "Charges, Wiberg's bond orders (both in intrinsic atomic orbitals) and frontier levels are ωB97M-V's in SMD. Atoms are numbered by their lines in that point's own structure, and angles are in degrees.", "free_energies": "A free energy adds to each method's energy the zero-point and thermal terms of a rigid rotor and harmonic oscillator, with Grimme's free-rotor entropy for soft modes, at 1 mol/L. Each state is the lowest arrangement that was found for it, with no symmetry number or entropy of conformers, so values are for one bond. Changes of conformer and of hydrogen bonds, the moves of protons away from an intermediate's centre or within the reactants' and products' complexes, and a metal's uptake of water are all taken to be fast.", "barriers_and_rates": "The barrier is the largest rise in free energy along the path, from the separate reactants, their complex, or any intermediate that is reached before that rise's top. B3LYP-D4, with estimated thermal terms, judges which minima off the path are so reached. But where such a minimum seemed deep enough to raise the barrier, and its way in lay within about 30 kJ/mol of that top, ωB97M-V at 25 °C settles it for all methods. Every method's barrier is along the path that is lowest by ωB97M-V, which needn't be its own lowest. Rates are Eyring's, with no tunnelling or recrossing. The continuum is that of pure water at 25 °C at every temperature, which is a rough stand-in for a hot or concentrated bath, and its own entropy is counted in the energy. Bringing molecules together costs a gas's entropy here, so a barrier from the separate reactants probably grows too fast with temperature, by roughly 15 kJ/mol in 100 K, and these rates give no reliable activation energy."}, "known_errors": "These calculations missed their check against measurements, in every method. On 31 measured rates of molecules in water, ωB97M-V's barriers are 13 kJ/mol (17%) off on average, which is over a hundredfold in rate. It orders 49 of 53 clearly different pairs of molecules' rates rightly, but its differences are about as far off as the measured ones are large. Against 19 etch rates of Si, Ge and their compounds, each taken as one site's barrier, it's 27 kJ/mol (30%) off, and orders only 16 of 21 clear pairs rightly, so it doesn't predict selectivities. Its 22 activation energies are 30 kJ/mol (51%) too low on average. No molecule tested an oxidation, fluoride's attack on Si, or any bond of Si or Ge but Si–O, and nothing tested HfO₂, ZrO₂, a low-k film or any III–V compound but AlN. For metals, ωB97M-V's barriers are 15 kJ/mol (29%) too low on average for eight exchanges on dissolved Al and Ga. Against nine etch rates of metals' oxides they are 44 (54%) too low, and order only 8 of 14 clear pairs rightly. In our own tests, three new searches in place of the one, with an earlier and less thorough way of following them up, moved 102 barriers by 4 kJ/mol (6%) on average, 13 of them by over 10, and by at most 26. Converging and vibrating the structures again in a triple-zeta basis on every atom moved 21 smaller cases' barriers by 1.2 kJ/mol (1.4%) on average, and by at most 4. The forces leave out the grid's response. Adding it, on a finer grid, moved 34 structures' free energies by 0.3 kJ/mol on average (0.4% of a typical barrier), and by at most 3.", "separate_reactants": {"about": "The zero of every level is the cluster alone at 1 mol/L, and the etchant together with its waters at 1 mol/L, each in the continuum. That leaves out the coming together of Cl⁻ and H₃O⁺ from a dilute bath, whose free energy is +22 kJ/mol by ωB97M-V at 1 mol/L, from three waters round each. Its metal has taken up no more water there, so the other levels include any that it then binds.", "cluster": {"centre": "Nb6", "centre's_charge": 1.92, "centre's_neighbours": [{"atoms": "Nb6–O5", "group": "O(Nb), which leaves", "length_ang": 1.918, "bond_order": 0.84, "charge": -0.82, "hydrogen_bonds_accepted": 0}, {"atoms": "Nb6–O7", "group": "O", "length_ang": 1.73, "bond_order": 1.8, "charge": -0.72, "hydrogen_bonds_accepted": 0, "angle_from_the_leaving_atom": 108}, {"atoms": "Nb6–O8", "group": "OH", "length_ang": 1.916, "bond_order": 0.9, "charge": -0.81, "hydrogen_bonds_accepted": 0, "angle_from_the_leaving_atom": 110}, {"atoms": "Nb6–O9", "group": "OH", "length_ang": 1.917, "bond_order": 0.9, "charge": -0.81, "hydrogen_bonds_accepted": 0, "angle_from_the_leaving_atom": 110}], "highest_filled_eV": -11.286, "lowest_empty_eV": 0.544}, "etchant_with_its_waters": {"molecules": "Cl⁻ + H₃O⁺ + 2 H₂O", "highest_filled_eV": -9.665}}, "mechanism": "binding first: the metal takes a new group, beside its waters or in place of one, and the bond breaks afterwards", "lowest_path_found": [{"point": "the reactants' complex", "molecules": "Nb₂H₁₁O₁₀⁺ + Cl⁻", "free_energy_at_25_C_kJ_per_mol": {"ωB97M-V": -38.7, "PBE0-D3(BJ)": -19.9, "r²SCAN-D4": -37.6, "LC-ωPBE-D3(BJ)": -33.3, "ωB97M-V in C-PCM": -66.1}, "energy_without_thermal_terms_by_ωB97M-V_kJ_per_mol": -105.6, "centre": "Nb6", "centre's_charge": 1.9, "centre's_neighbours": [{"atoms": "Nb6–O5", "group": "O(Nb), which leaves", "length_ang": 1.898, "bond_order": 0.95, "charge": -0.78, "hydrogen_bonds_accepted": 0}, {"atoms": "Nb6–O7", "group": "OH", "length_ang": 1.877, "bond_order": 1.05, "charge": -0.75, "hydrogen_bonds_accepted": 0, "angle_from_the_leaving_atom": 97}, {"atoms": "Nb6–O8", "group": "OH", "length_ang": 1.917, "bond_order": 0.94, "charge": -0.77, "hydrogen_bonds_accepted": 0, "angle_from_the_leaving_atom": 155}, {"atoms": "Nb6–O9", "group": "OH", "length_ang": 1.908, "bond_order": 0.95, "charge": -0.77, "hydrogen_bonds_accepted": 0, "angle_from_the_leaving_atom": 99}, {"atoms": "Nb6–O11", "group": "OH₂", "length_ang": 2.262, "bond_order": 0.3, "charge": -0.72, "hydrogen_bonds_accepted": 0, "angle_from_the_leaving_atom": 79}, {"atoms": "Nb6–O12", "group": "OH₂", "length_ang": 2.322, "bond_order": 0.25, "charge": -0.72, "hydrogen_bonds_accepted": 0, "angle_from_the_leaving_atom": 83}]}, {"point": "saddle 1", "what": "Between the two ends of its descents, Nb6–Cl10 forms.", "unstable_mode_per_cm": "49i", "that_mode_mostly_changes": ["Nb6–Cl10"], "free_energy_at_25_C_kJ_per_mol": {"ωB97M-V": -31.3, "PBE0-D3(BJ)": -8.8, "r²SCAN-D4": -26.6, "LC-ωPBE-D3(BJ)": -25.1, "ωB97M-V in C-PCM": -67.9}, "energy_without_thermal_terms_by_ωB97M-V_kJ_per_mol": -98.7, "centre": "Nb6", "centre's_charge": 1.83, "centre's_neighbours": [{"atoms": "Nb6–O5", "group": "O(Nb), which leaves", "length_ang": 1.972, "bond_order": 0.68, "charge": -0.77, "hydrogen_bonds_accepted": 0}, {"atoms": "Nb6–O7", "group": "OH", "length_ang": 1.94, "bond_order": 0.87, "charge": -0.82, "hydrogen_bonds_accepted": 0, "angle_from_the_leaving_atom": 142}, {"atoms": "Nb6–O8", "group": "OH", "length_ang": 1.97, "bond_order": 0.74, "charge": -0.81, "hydrogen_bonds_accepted": 1, "angle_from_the_leaving_atom": 89}, {"atoms": "Nb6–O9", "group": "O", "length_ang": 1.726, "bond_order": 1.85, "charge": -0.67, "hydrogen_bonds_accepted": 0, "angle_from_the_leaving_atom": 110}, {"atoms": "Nb6–Cl10", "group": "Cl", "length_ang": 3.423, "bond_order": 0.08, "charge": -0.74, "hydrogen_bonds_accepted": 2, "angle_from_the_leaving_atom": 76}, {"atoms": "Nb6–O12", "group": "OH₂", "length_ang": 2.285, "bond_order": 0.28, "charge": -0.71, "hydrogen_bonds_accepted": 0, "angle_from_the_leaving_atom": 78}]}, {"point": "intermediate 1", "what": "an intermediate with the bond whole, and a new group other than water on the metal", "molecules": "Nb₂H₁₁O₁₀Cl", "free_energy_at_25_C_kJ_per_mol": {"ωB97M-V": -56.1, "PBE0-D3(BJ)": -27.7, "r²SCAN-D4": -43.8, "LC-ωPBE-D3(BJ)": -49.0, "ωB97M-V in C-PCM": -87.2}, "energy_without_thermal_terms_by_ωB97M-V_kJ_per_mol": -130.5, "centre": "Nb6", "centre's_charge": 1.69, "centre's_neighbours": [{"atoms": "Nb6–O5", "group": "O(Nb), which leaves", "length_ang": 1.864, "bond_order": 1.06, "charge": -0.77, "hydrogen_bonds_accepted": 0}, {"atoms": "Nb6–O7", "group": "OH₂", "length_ang": 2.309, "bond_order": 0.25, "charge": -0.71, "hydrogen_bonds_accepted": 0, "angle_from_the_leaving_atom": 163}, {"atoms": "Nb6–O8", "group": "O", "length_ang": 1.733, "bond_order": 1.83, "charge": -0.68, "hydrogen_bonds_accepted": 0, "angle_from_the_leaving_atom": 104}, {"atoms": "Nb6–O9", "group": "OH", "length_ang": 1.979, "bond_order": 0.72, "charge": -0.82, "hydrogen_bonds_accepted": 1, "angle_from_the_leaving_atom": 97}, {"atoms": "Nb6–Cl10", "group": "Cl", "length_ang": 2.463, "bond_order": 0.62, "charge": -0.55, "hydrogen_bonds_accepted": 0, "angle_from_the_leaving_atom": 96}, {"atoms": "Nb6–O13", "group": "OH₂", "length_ang": 2.506, "bond_order": 0.15, "charge": -0.71, "hydrogen_bonds_accepted": 1, "angle_from_the_leaving_atom": 85}], "imaginary_modes_counted_as_real_per_cm": ["65i"]}, {"point": "saddle 2", "what": "Between the two ends of its descents, Nb6–O5 breaks.", "unstable_mode_per_cm": "48i", "that_mode_mostly_changes": ["O5–Nb6"], "free_energy_at_25_C_kJ_per_mol": {"ωB97M-V": -18.5, "PBE0-D3(BJ)": 4.7, "r²SCAN-D4": -9.4, "LC-ωPBE-D3(BJ)": -15.1, "ωB97M-V in C-PCM": -45.4}, "energy_without_thermal_terms_by_ωB97M-V_kJ_per_mol": -86.9, "centre": "Nb6", "centre's_charge": 1.76, "centre's_neighbours": [{"atoms": "Nb6–O5", "group": "O(Nb), which leaves", "length_ang": 3.166, "bond_order": 0.04, "charge": -0.64, "hydrogen_bonds_accepted": 1}, {"atoms": "Nb6–O7", "group": "O", "length_ang": 1.73, "bond_order": 1.83, "charge": -0.68, "hydrogen_bonds_accepted": 0, "angle_from_the_leaving_atom": 170}, {"atoms": "Nb6–O8", "group": "OH", "length_ang": 1.935, "bond_order": 0.89, "charge": -0.81, "hydrogen_bonds_accepted": 0, "angle_from_the_leaving_atom": 63}, {"atoms": "Nb6–O9", "group": "OH", "length_ang": 2.002, "bond_order": 0.66, "charge": -0.81, "hydrogen_bonds_accepted": 1, "angle_from_the_leaving_atom": 82}, {"atoms": "Nb6–Cl10", "group": "Cl", "length_ang": 2.505, "bond_order": 0.56, "charge": -0.59, "hydrogen_bonds_accepted": 0, "angle_from_the_leaving_atom": 80}, {"atoms": "Nb6–O13", "group": "OH", "length_ang": 2.036, "bond_order": 0.6, "charge": -0.84, "hydrogen_bonds_accepted": 1, "angle_from_the_leaving_atom": 78}]}, {"point": "the products' complex", "molecules": "NbH₆O₅Cl + NbH₅O₅", "free_energy_at_25_C_kJ_per_mol": {"ωB97M-V": -32.2, "PBE0-D3(BJ)": -10.0, "r²SCAN-D4": -21.3, "LC-ωPBE-D3(BJ)": -28.3, "ωB97M-V in C-PCM": -59.4}, "energy_without_thermal_terms_by_ωB97M-V_kJ_per_mol": -96.9, "centre": "Nb6", "centre's_charge": 1.73, "centre's_neighbours": [{"atoms": "Nb6–O5", "group": "O(Nb), which leaves", "length_ang": 4.462, "bond_order": 0, "charge": -0.7, "hydrogen_bonds_accepted": 1}, {"atoms": "Nb6–O7", "group": "O", "length_ang": 1.725, "bond_order": 1.9, "charge": -0.64, "hydrogen_bonds_accepted": 0}, {"atoms": "Nb6–O8", "group": "OH", "length_ang": 1.93, "bond_order": 0.9, "charge": -0.8, "hydrogen_bonds_accepted": 0}, {"atoms": "Nb6–O9", "group": "OH", "length_ang": 1.976, "bond_order": 0.74, "charge": -0.79, "hydrogen_bonds_accepted": 1}, {"atoms": "Nb6–Cl10", "group": "Cl", "length_ang": 2.483, "bond_order": 0.6, "charge": -0.57, "hydrogen_bonds_accepted": 0}, {"atoms": "Nb6–O11", "group": "OH₂", "length_ang": 2.385, "bond_order": 0.2, "charge": -0.76, "hydrogen_bonds_accepted": 0}, {"atoms": "Nb6–O13", "group": "OH₂", "length_ang": 2.236, "bond_order": 0.32, "charge": -0.72, "hydrogen_bonds_accepted": 0}]}], "barrier": {"at_25_C_kJ_per_mol": {"ωB97M-V": 37.5, "PBE0-D3(BJ)": 32.3, "r²SCAN-D4": 34.4, "LC-ωPBE-D3(BJ)": 33.9, "ωB97M-V in C-PCM": 41.8}, "range_over_the_methods_kJ_per_mol": 9.5, "that_range_as_percent_of_ωB97M-V's_barrier": 25, "by_ωB97M-V_it_runs": "from intermediate 1 to saddle 2", "its_parts_by_ωB97M-V_kJ_per_mol": {"energy_in_a_vacuum": 8.4, "the_continuum": 35.2, "zero_point_energy": -8.6, "thermal_enthalpy": -3.1, "minus_T_times_entropy": 5.6}, "the_same_rise_by_the_structures'_B3LYP-D4_kJ_per_mol": 37.0}, "rates": [{"celsius": 25, "barrier_by_ωB97M-V_kJ_per_mol": 37.5, "log10_of_the_rate_per_second_with_1_mol_per_L_of_etchant_with_its_parts_together": {"ωB97M-V": 6.2, "PBE0-D3(BJ)": 7.1, "r²SCAN-D4": 6.8, "LC-ωPBE-D3(BJ)": 6.8, "ωB97M-V in C-PCM": 5.5}}, {"celsius": 80, "barrier_by_ωB97M-V_kJ_per_mol": 38.6, "log10_of_the_rate_per_second_with_1_mol_per_L_of_etchant_with_its_parts_together": {"ωB97M-V": 7.2, "PBE0-D3(BJ)": 7.9, "r²SCAN-D4": 7.6, "LC-ωPBE-D3(BJ)": 7.7, "ωB97M-V in C-PCM": 6.5}}], "net_reaction": {"about": "That bond's reaction with the neutral reagent, between separate molecules in the continuum with no explicit water, each at 1 mol/L but for water, which is pure. Against eight measured equilibria, ωB97M-V's net reactions are 28 kJ/mol (109%) too favourable for the four in which HF replaces a borate's OH, and 6 (47%) off on average for the rest.", "smiles": "Cl + [O]=[Nb]([OH])([OH])[O][Nb](=[O])([OH])[OH] >> [O]=[Nb]([OH])([OH])[Cl] + [O]=[Nb]([OH])([OH])[OH]", "free_energy_at_25_C_kJ_per_mol": {"ωB97M-V": -17.2, "PBE0-D3(BJ)": -19.9, "r²SCAN-D4": -19.0, "LC-ωPBE-D3(BJ)": -12.9, "CCSD(T)": -12.5, "ωB97M-V in C-PCM": -14.5}, "energy_without_thermal_terms_by_ωB97M-V_kJ_per_mol": -12.2}, "other_saddles_or_held_points": {"about": "These are the structures' own B3LYP-D4 energies, with no thermal terms, above the reactants' complex. None is on the paths above.", "list": [{"between": ["the products' complex", "an intermediate with the bond whole, and a new group other than water on the metal"], "is_a_saddle": true, "energy_kJ_per_mol": 25.9, "changing_bonds_ang": ["O–Nb 3.17"]}, {"between": ["intermediate 1", "an intermediate with the bond whole, and a new group other than water on the metal"], "is_a_saddle": true, "energy_kJ_per_mol": 37.5, "changing_bonds_ang": ["O–H 1.75", "O–H 1.30", "O–H 1.14"]}, {"between": ["the reactants' complex", "an intermediate with the bond whole, and a new group other than water on the metal"], "is_a_saddle": true, "energy_kJ_per_mol": 38.0, "changing_bonds_ang": ["Nb–Cl 3.46"]}]}, "starts_in_the_search": 10388, "series": ["MO(OH)₂–OMO(OH)₂, in which what changes is the element M", "NbO(OH)₂–ONbO(OH)₂ with each etchant"], "structures_ang": {"the separate cluster": ["O -0.742 1.540 -2.140", "Nb -0.980 1.548 -0.426", "O -2.856 1.483 -0.040", "O -0.230 3.146 0.318", "O -0.106 0.009 0.311", "Nb 1.027 -1.538 0.325", "O 2.045 -1.480 -1.072", "O -0.034 -3.133 0.275", "O 2.109 -1.538 1.907", "H -3.551 1.402 -0.714", "H 0.262 3.809 -0.194", "H -0.025 -3.774 -0.455", "H 3.079 -1.475 1.905"], "the reactants' complex": ["O 1.245 -2.157 0.215", "Nb 0.789 -1.257 -1.200", "O -1.227 -2.089 -1.593", "O 1.237 -2.360 -2.725", "O -0.348 0.206 -0.578", "Nb -0.662 1.446 0.824", "O -2.217 0.644 1.502", "O -0.183 2.512 2.344", "O -1.402 2.867 -0.212", "Cl -3.449 -1.884 0.428", "O 1.442 2.010 0.212", "O 0.549 -0.103 2.059", "O 2.247 0.063 -1.411", "H -1.278 -2.986 -1.962", "H 0.932 -2.197 -3.633", "H 0.637 2.608 2.851", "H -1.811 2.747 -1.085", "H -2.650 -0.198 1.165", "H 2.080 2.270 0.894", "H 1.892 1.349 -0.389", "H 0.204 -0.307 2.943", "H 0.764 -0.961 1.629", "H 3.173 -0.223 -1.364", "H -1.965 -2.000 -0.915"], "saddle 1": ["O -2.800 -0.862 -1.894", "Nb -1.554 -0.941 -0.438", "O -2.837 -1.239 0.944", "O -0.949 -2.728 -0.727", "O -0.130 -0.340 0.623", "Nb 1.148 0.912 1.450", "O 2.930 1.650 1.242", "O 0.146 2.404 0.644", "O 0.830 1.036 3.142", "Cl 2.792 -0.285 -1.304", "O -0.143 -0.251 -2.077", "O 2.251 -1.084 1.596", "O -1.996 1.271 -0.409", "H -2.972 -0.227 -2.606", "H -0.123 -3.093 -0.370", "H 0.014 3.234 1.128", "H 3.027 -1.070 2.182", "H -1.244 1.832 -0.059", "H 0.831 -0.276 -1.866", "H -0.255 -0.648 -2.955", "H -2.633 -1.220 1.893", "H 2.607 -1.225 0.684", "H 3.380 1.461 0.398", "H -2.322 1.690 -1.221"], "intermediate 1": ["O -3.406 1.367 -0.694", "Nb -1.681 1.589 -0.627", "O -1.414 0.945 1.519", "O -1.347 2.090 -2.481", "O -1.052 -0.295 -0.838", "Nb 0.182 -1.691 -0.771", "O 1.692 -3.262 -0.008", "O 0.210 -2.292 -2.396", "O 1.818 -0.580 -0.689", "Cl -1.340 -3.326 0.266", "O -1.644 3.368 0.211", "O 0.732 1.895 -0.421", "O 0.391 -1.075 1.649", "H -1.227 1.644 2.166", "H -0.435 2.287 -2.749", "H 1.278 -0.752 1.884", "H 2.446 -0.639 -1.426", "H 1.237 1.045 -0.496", "H 2.517 -2.906 0.364", "H -0.834 3.757 0.572", "H 1.055 2.323 0.386", "H -0.751 0.223 1.667", "H 0.174 -1.750 2.313", "H 1.401 -3.964 0.598"], "saddle 2": ["O -1.338 -0.400 2.884", "Nb -0.895 0.461 1.216", "O -2.190 1.890 1.190", "O 1.072 -0.472 1.162", "O -1.498 -0.683 0.064", "Nb 0.279 -1.568 -2.402", "O 1.003 -2.063 -3.893", "O -1.496 -0.909 -2.797", "O 1.008 0.285 -2.192", "Cl -0.698 -3.788 -1.778", "O 0.345 1.919 2.638", "O 0.208 1.716 -0.227", "O 1.508 -1.981 -0.832", "H -2.835 2.001 0.473", "H 1.294 -1.086 0.361", "H -2.017 -0.677 -2.005", "H 1.935 0.447 -2.427", "H 0.848 1.535 3.374", "H 0.949 2.543 2.203", "H -1.167 0.006 3.749", "H 0.560 1.191 -1.032", "H -0.277 2.483 -0.569", "H 1.861 0.051 1.375", "H 1.541 -2.903 -0.534"], "the products' complex": ["O -0.479 0.797 4.025", "Nb -0.534 1.187 2.137", "O -1.373 2.923 2.352", "O 1.298 0.574 1.726", "O -1.627 -0.003 1.492", "Nb 0.745 -1.435 -2.006", "O 2.289 -1.833 -2.665", "O -0.351 -1.396 -3.593", "O 0.997 0.495 -1.662", "Cl 0.059 -3.739 -1.383", "O -1.372 -0.850 -1.077", "O -0.164 2.080 0.081", "O 1.332 -1.528 0.150", "H -1.938 3.333 1.678", "H 1.332 -0.712 0.739", "H 0.005 -1.689 -4.447", "H 1.882 0.856 -1.829", "H -1.464 -0.582 -0.130", "H -2.116 -1.443 -1.262", "H -0.922 0.048 4.453", "H 0.250 1.471 -0.605", "H -0.907 2.531 -0.350", "H 2.001 1.199 1.486", "H 1.059 -2.284 0.691"]}, "run_times": ["search by a learned potential (OrbMol-v2) plus a model of solvation (24 atoms): 664 s on 32 vCPUs (AMD EPYC).", "convergence of saddles, with the descents to their ends, by B3LYP-D4 in C-PCM water, in PySCF, 9 runs (24 atoms): 302 to 1,134 s each on 16 vCPUs (AMD EPYC, Intel Xeon).", "relaxation of the lowest candidates by B3LYP-D4 in C-PCM water, in PySCF, 5 runs (24 atoms): 147 to 801 s each on 16 vCPUs (AMD EPYC, Intel Xeon).", "search by a learned potential (OrbMol-v2) plus a model of solvation, 6 runs (11 to 24 atoms): 95 to 1,070 s each on 16 vCPUs (AMD EPYC, Intel Xeon).", "vibrations by B3LYP-D4 in C-PCM water, in PySCF, 5 runs (24 atoms): 556 to 772 s each on 32 vCPUs (AMD EPYC).", "def2-TZVPD single points in PySCF, in four functionals in SMD water, and in ωB97M-V also in C-PCM and a vacuum, 11 runs (24 atoms): 758 to 1,113 s each on 8 vCPUs (AMD EPYC, Intel Xeon).", "relaxation of the lowest candidates by B3LYP-D4 in C-PCM water, in PySCF (13 atoms): 688 s on 8 vCPUs (AMD EPYC).", "vibrations by B3LYP-D4 in C-PCM water, in PySCF (13 atoms): 224 s on 16 vCPUs (AMD EPYC).", "relaxation of the lowest candidates by B3LYP-D4 in C-PCM water, in PySCF, 4 runs (2 to 11 atoms): 16 to 324 s each on 4 vCPUs (AMD EPYC, Intel Xeon).", "vibrations by B3LYP-D4 in C-PCM water, in PySCF, 4 runs (2 to 11 atoms): 7 to 170 s each on 4 vCPUs (AMD EPYC).", "search by a learned potential (OrbMol-v2) plus a model of solvation, 3 runs (2 to 8 atoms): 9 to 244 s each on 4 vCPUs (AMD EPYC, Intel Xeon).", "def2-TZVPD single points in PySCF, in four functionals in SMD water, and in ωB97M-V also in C-PCM and a vacuum, 5 runs (2 to 13 atoms): 9 to 470 s each on 4 vCPUs (AMD EPYC, Intel Xeon)."]}